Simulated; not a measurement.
{"formula": "DyCoSn2", "space_group": "P-1", "property": "magnetic moments under pressure", "method": {"name": "r²SCAN, from cells of slightly less and more volume with the shape and atoms relaxed, at 0 K", "program": "our DFT code", "known_error": "In our tests of r²SCAN on three strongly magnetic metals, the net moment's fall with pressure was within 12% of the measured one in two of them, but three times too small in YFe₂, and in 29 crystals whose d ln m/d ln V was 1 or more, another meta-GGA found no magnetic order in half, and typically differed by a factor of two in the rest; none of those tests used our PAW files with 4f in the core."}, "notes": ["The values leave out spin–orbit coupling.", "The remaining notes are on the crystal's structure and ground state.", "Dy is calculated as trivalent, with its 4f electrons held in the core, so their moment and levels are left out. Its PAW file is pslibrary's, regenerated with an added f projector that was set by agreement with VASP.", "r²SCAN puts the magnetic metals Cr, Fe and Co too low in energy beside many of their compounds, so one that has been made can seem unstable, most of all where that element is among its competing phases.", "The ground state's values with spin–orbit coupling are our DFT code's without it, plus the changes that VASP finds in r²SCAN, since our DFT code can't add it with our PAW files that hold 4f electrons in the core."], "caution": "The crystal's structure or ground state is in some doubt; see the notes after the results.", "structure": {"cell": {"a": 4.321, "b": 4.355, "c": 9.369, "alpha": 96.03, "beta": 90.09, "gamma": 90.33}, "sites": [["Dy", "2i", 0.2487, 0.2025, 0.242], ["Co", "2i", 0.2503, 0.2924, 0.655], ["Sn", "2i", 0.2502, 0.7537, 0.5001], ["Sn", "2i", 0.2505, 0.3233, 0.9194]], "relaxed_in": "r²SCAN", "starting_structure": "a calculated one from the Materials Project"}, "values": {"log_moment_slope_with_log_volume": 2.05, "hydrostatic_bulk_modulus_GPa": 77.1}, "ground_state": {"method": "r²SCAN", "program": "our DFT code", "energy_above_hull_meV_per_atom": 92, "magnetic_order_without_4f_moments": "antiferromagnetic"}, "notes_on_the_results": {"notes": ["With 2% less and more volume (steps of 0.02 in ln V), and the shape and atoms relaxed, in the same magnetic order, the pressure changes by +1.60 and −1.49 GPa, which is a bulk modulus of 77.1 GPa. Each 1% of volume changes a by 0.40%, b by 0.50% and c by 0.13%, and the angles too.", "The integral of the spin density's size, which is 0.39 μB per atom, changes by −4.20% when squeezed and by +3.99% when stretched, so d ln m/d ln V is 2.05.", "The remaining notes are on the crystal's structure and ground state.", "The crystal's structure is within 0.1 Å of space group P2_1/m.", "The crystal's relaxation began in space group Cmcm with 8 atoms in the primitive cell, and didn't keep that symmetry.", "Another structure of this formula, one from Alexandria in space group Cmcm, lies 19 meV per atom below the crystal.", "Only some starts reach its moments, and DFT often gives such a metal moments that the real one lacks, so this one's may not be real."]}, "run_times": {"this_property": ["Our DFT code, r²SCAN relaxation in a fixed cell, 11 runs (16 atoms, 280 k-points, spin-polarised): from 1.9 min (3 steps) to 3.1 min (4 steps) on 16 vCPUs (AMD EPYC), summing to 27 min."]}}